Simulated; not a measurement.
{"formula": "Hf2ZrGeO8", "space_group": "I-42m", "property": "Bader charges", "method": {"name": "r²SCAN, with Bader's analysis of the density", "program": "our DFT code", "known_error": "In our tests on over 100 crystals, our DFT code's and VASP's mean charges of an element differed by 0.01 e in the median, and by about 0.3 e at most, in perchlorates, where our DFT code's match a calculation with all the electrons."}, "notes": ["A Bader charge is not an oxidation state: in a salt it's usually smaller, and in an alloy it also counts how the atoms share the space.", "Our own script averages the atoms' charges, and gives any maximum of the density on a bond between two like atoms of a non-metal or metalloid to those atoms.", "The values leave out spin–orbit coupling.", "The remaining notes are on the crystal's structure and ground state.", "The gap in r²SCAN is typically 20 to 30% too narrow, by our tests."], "structure": {"cell": {"a": 4.993, "c": 10.47}, "sites": [["Hf", "4d", 0, 0.5, 0.25], ["Zr", "2a", 0, 0, 0], ["Ge", "2b", 0, 0, 0.5], ["O", "8i", 0.1974, 0.1974, 0.1604], ["O", "8i", 0.2137, 0.2137, 0.4108]], "relaxed_in": "r²SCAN", "starting_structure": "a calculated one, made by putting other elements into a structure from the Materials Project or the Crystallography Open Database and relaxing it with the learned potential PET-OMat"}, "values": {"mean_charges_e": {"Hf": 2.74, "Zr": 2.74, "Ge": 2.49, "O": -1.34}, "mean_basin_volumes_Å3": {"Hf": 9.9, "Zr": 9.7, "Ge": 6.8, "O": 11.8}}, "ground_state": {"method": "r²SCAN", "program": "our DFT code", "energy_above_hull_meV_per_atom": 11, "magnetic_order": "none"}, "run_times": {"this_property": ["Our DFT code, r²SCAN single point with Bader charges (12 atoms, 288 k-points): 19 s on 4 vCPUs (AMD EPYC)."]}}